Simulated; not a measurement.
{"formula": "CeIrSi2", "space_group": "Cmcm", "property": "relaxed structure and formation energy", "method": {"name": "r²SCAN", "program": "dft", "known_error": "On alloys and other crystals with few anions or none in our tests, it missed measured formation enthalpies by 0.05 eV per atom and volumes by 1.5% on average."}, "notes": ["A learned potential took the relaxation's first steps, and DFT finished it. No distortion of lower symmetry was looked for, except any that an order of spins or orbitals brings, so the crystal may be unstable against one.", "The hull is built from a list of measured and predicted phases of these elements, in the same method. Most of those were relaxed by a learned potential and then loosely by DFT, which in a few left the potential's cell as it was.", "In our tests the cohesive energies of 22 transition metals missed by 0.4 eV per atom on average, and a compound carries its elements' errors in proportion.", "The states at the Fermi level are averaged over about 0.1 eV.", "A label such as Si1 counts that element's sites, in the structure's order.", "The formation energy is relative to fcc Ce, fcc Ir and diamond Si.", "Our list of phases has no other structure of this formula, so none was compared.", "r²SCAN leaves the 4f electron of trivalent Ce at the Fermi level, which can make an insulator a metal. A partly filled 4f shell has several states in r²SCAN, and a calculation can end in one that is up to 0.1 eV per atom above the lowest.", "r²SCAN can give a metal moments that are too large, or that the real one lacks, and can choose the wrong order.", "The moment on Ce is the spin alone, without the orbital moment, which opposes the spin and is usually larger."], "structure": {"cell": {"a": 4.221, "b": 16.814, "c": 4.188}, "sites": [["Ce", "4c", 0, 0.1068, 0.25], ["Ir", "4c", 0, 0.3222, 0.25], ["Si", "4c", 0, 0.4625, 0.25], ["Si", "4c", 0, 0.7503, 0.25]], "relaxed_in": "r²SCAN", "before_relaxation": {"source": "a calculated one from the Materials Project", "space_group": "Cmcm", "cell": {"a": 4.214, "b": 16.779, "c": 4.2}, "sites": [["Ce", "4c", 0, 0.1063, 0.25], ["Ir", "4c", 0, 0.3224, 0.25], ["Si", "4c", 0, 0.4631, 0.25], ["Si", "4c", 0, 0.7499, 0.25]]}}, "values": {"formation_energy_eV_per_atom": -1.004, "energy_above_hull_meV_per_atom": 8, "cohesive_energy_eV_per_atom": 6.11, "band_gap_eV": 0.0, "states_at_fermi_level_per_eV_per_atom": 0.9, "unenhanced_sommerfeld_coefficient_mJ_per_K2_per_mol_of_atoms": 2.12, "density_g_per_cm3": 8.68, "volume_Å3_per_atom": 18.58, "magnetic_order": "antiferromagnetic", "kind_of_order_is_decided_in_this_method": true, "net_moment_μB_per_formula_unit": 0.0, "dimensions_of_bonding": 3, "is_polar": false, "nearest_neighbours_Å": {"Ir–Si": 2.36, "Ce–Si": 3.19}, "neighbours": {"Ce": "10 Si (6 at 3.19 and 4 at 3.21 Å) and 4 Ir at 3.20 Å", "Ir": "5 Si (1 at 2.36, 2 at 2.42 and 2 at 2.43 Å) and 4 Ce at 3.20 Å", "Si1": "1 Ir at 2.36 Å, 2 Si at 2.44 Å and 6 Ce (4 at 3.19 and 2 at 3.21 Å)", "Si2": "4 Ir (2 at 2.42 and 2 at 2.43 Å), 4 Si at 2.97 Å and 4 Ce (2 at 3.19 and 2 at 3.21 Å)"}, "shortest_distances_of_other_pairs_Å": {"Ir–Ir": 3.84}, "lowest_mixture_of_other_formulas": [{"formula": "Ce2Ir3Si5", "space_group": "Ibam", "share_of_atoms": 0.625, "formation_energy_eV_per_atom": -1.038, "structure_is_from": "the Materials Project"}, {"formula": "Ce2IrSi3", "space_group": "P6/mmm", "share_of_atoms": 0.375, "formation_energy_eV_per_atom": -0.968, "structure_is_by_analogy": true}], "energy_above_that_mixture_meV_per_atom": 8}, "notes_on_the_results": {"notes": ["The relaxed crystal is itself among the listed phases, one from the Materials Project, and the Materials Project or the COD lists a sample in its space group.", "Its bands and formation energy have no values with spin–orbit coupling, since the run with it ended with other moments than the run without, which may or may not be the coupling's doing. Those runs have no gap, with the coupling or without it."]}, "run_times": {"relaxation_and_ground_state": ["r²SCAN single point, 6 runs (8 atoms): from 38 s (320 k-points, light settings) to 4.7 min (320 k-points, spin-polarised, light settings) on 4 vCPUs (AMD EPYC), summing to 14 min.", "r²SCAN single point, 9 runs (spin-polarised): from 36 s (16 atoms, 160 k-points, light settings) to 7.0 min (16 atoms, 288 k-points) on 16 vCPUs, summing to 21 min.", "r²SCAN relaxation, 6 runs (spin-polarised): from 1.8 min (8 atoms, 280 k-points, 4 steps) to 5.9 min (16 atoms, 288 k-points, 4 steps) on 16 vCPUs, summing to 18 min.", "r²SCAN single point with band energies (8 atoms, 576 k-points, bands at 258 k-points, spin-polarised): 2.0 min on 16 vCPUs (AMD EPYC).", "r²SCAN single point with density of states (8 atoms, 189 k-points, 1,512-point k-mesh for the density of states, spin-polarised): 53 s on 16 vCPUs (AMD EPYC).", "r²SCAN+SOC single point with density of states (8 atoms, 189 k-points, 1,512-point k-mesh for the density of states): 11 min on 16 vCPUs (AMD EPYC).", "Together these used 15 vCPU-hours."]}}